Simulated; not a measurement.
{"conductor": "W (bcc)", "boundary": "Σ3 (112)[1-10] symmetric tilt boundary (the coherent twin)", "disorientation_deg": 60.0, "guest": "Ti", "series": ["The resistance that guests add to the Σ3 (112)[1-10] symmetric tilt boundary of W (bcc)", "The resistance that Ti adds to conductors' grain boundaries"], "method": "Landauer transmission at zero bias between two semi-infinite perfect crystals, from plane-wave PAW DFT in our DFT code, in r²SCAN, PBEsol, LAK (the meta-GGA of Lebeda, Aschebrock and Kümmel) and PBEsol+SOC (with spin–orbit coupling), all on one structure. The junction's potential comes from a slab of 39 atoms, with about 15 Å or more of each crystal, k-points that span 38 Å or more, a Gaussian smearing of 0.1 eV and no search for lower electronic states. Each crystal's potential comes from a bulk run of its own. The plane waves fade out smoothly around 360 eV in r²SCAN, 330 eV in PBEsol, 570 eV in LAK and 330 eV in PBEsol+SOC. The conductance per area, G, is averaged over the electrons' energies at 300 K, with the atoms at rest, and is summed over 3,447 inequivalent k-points in r²SCAN, which the program refined. With G₁ and G₂ the perfect crystals' ballistic conductances, the specific resistance is 1/G − (1/G₁ + 1/G₂)/2, a formula that takes the arriving electrons' directions to be randomised. 1 fΩ m² is 10⁻¹⁵ Ω m². Those sizes and methods are of the cell with 8.13 guests per nm². The clean boundary has the same cutoffs, in its own repeat.", "structure_found_by": "The clean boundary is flat, ordered and at 0 K. 3,727 trials on interatomic potentials, ranked by the learned potential PET-MAD, proposed its forms. r²SCAN relaxed the best in a periodic bicrystal, whose boundaries are about 13 Å apart, and this is the lowest that ended soundly, or the simplest that ties with it. It was then set between two perfect crystals at r²SCAN's lattice, which were held at the offset of that bicrystal's grains, and r²SCAN relaxed the 19 Å between them again, in a slab with about 7 Å or more of each. At 1.36 guests per nm², a learned potential proposed the guest's sites, r²SCAN relaxed 3 of them, and the lowest sound one was taken. Each denser cell starts from that site in a smaller repeat, with no new search, so it needn't be the lowest form at its coverage, and whether it would form wasn't calculated. Every cell was relaxed as a bicrystal with guests at one of its two boundaries, whose grains could part and slide, and then between perfect crystals as the clean one was. The guests are an ordered array, and not a random one. The dilute guest had no moment over 0.1 μB, so no cell has spin.", "tests": "On 15 ordered grain boundaries in 11 conductors, 25 Å of each crystal in the slab changed the resistance by at most 0.5%. Relaxing a region about 10 Å thicker around each of those boundaries changed its resistance by at most 2%. As a second code, SIESTA with TBtrans repeated 200 of our smaller ordered boundaries in PBEsol, on the same structures and by the same formula. Of those, 95 had a guest, and 183 were drawn at random. It gave no result on 2 more. Our DFT code's whole resistance differed from SIESTA's by a median 1.3%, and by at most 20%. In seven null tests, in which the guest was the host's own atom in a shaken supercell, the resistance came within 1.5% of the clean boundary's, and our margin for a real change is twice that. Without the refined run, what the guests add in the main method moved by a median 0.2% of the clean boundary's resistance, and by at most 3%, in 51 cells of 19 cases. A null test at copper's coherent twin was then 3.6% off, so without that run the margin is 7% at a boundary that reflects under a tenth.", "lab_check": "We found no usable measurement of what a known amount of an impurity adds to a boundary's resistance. On elemental metals' clean boundaries this method missed its lab check, as in earlier studies, since real polycrystals resisted up to several times as much.", "the_dilute_site": {"about": "In r²SCAN and RPBE, on r²SCAN's structures, scaled to each method's lattice, at a fixed length and at 0 K. A negative energy favours the boundary over the guest's lowest site in the bulk. No such energy is given in PBEsol, where another form or spin state of the guest at this boundary lies over 0.05 eV below this one. In 20 tests, twice the area moved such an energy by about 0.04 eV on average (3 to 6% of the mean size), and by 0.2 eV at most. The lab check above isn't of these energies.", "sort": "in place of W", "distance_from_the_boundary's_plane_A": 0.0, "segregation_energy_eV": {"r²SCAN": 0.15, "RPBE": 0.17}}, "by_coverage": [{"guests_per_nm2": 1.36, "guests'_spacing_along_their_rows_and_between_those_A": [9.0, 8.2], "doubts": ["Some of these results are doubtful; see the notes after them."], "results": {"r²SCAN": {"specific_resistance_fOhm_m2": 1.08, "conductance_per_fOhm_m2": 0.4393, "perfect_crystal's_ballistic_conductance_per_fOhm_m2": 0.838, "percent_of_channels_reflected": 47.6, "program's_estimate_of_the_k_sum's_error_in_the_conductance_percent": 0.8}, "PBEsol": {"specific_resistance_fOhm_m2": 1.04, "conductance_per_fOhm_m2": 0.4713, "perfect_crystal's_ballistic_conductance_per_fOhm_m2": 0.922, "percent_of_channels_reflected": 48.9, "program's_estimate_of_the_k_sum's_error_in_the_conductance_percent": 0.8}, "LAK": {"specific_resistance_fOhm_m2": 1.25, "conductance_per_fOhm_m2": 0.3825, "perfect_crystal's_ballistic_conductance_per_fOhm_m2": 0.731, "percent_of_channels_reflected": 47.7, "program's_estimate_of_the_k_sum's_error_in_the_conductance_percent": 0.8}, "PBEsol+SOC": {"specific_resistance_fOhm_m2": 1.26, "conductance_per_fOhm_m2": 0.3933, "perfect_crystal's_ballistic_conductance_per_fOhm_m2": 0.782, "percent_of_channels_reflected": 49.7, "program's_estimate_of_the_k_sum's_error_in_the_conductance_percent": 0.8}}, "clean_boundary's_specific_resistance_fOhm_m2": {"r²SCAN": 0.995, "PBEsol": 0.964, "LAK": 1.11, "PBEsol+SOC": 1.19}, "added_resistance_fOhm_m2": {"r²SCAN": 0.087, "PBEsol": 0.074, "LAK": 0.14, "PBEsol+SOC": 0.07}, "added_as_percent_of_the_clean": {"r²SCAN": 9, "PBEsol": 8, "LAK": 13, "PBEsol+SOC": 6}, "agreement": "All 4 methods with a value have it raise the resistance, by 6% to 13%.", "in_r²SCAN": {"guest's_neighbours_within_1.25_times_its_shortest_bonds_A": {"W": [2.76, 2.77, 2.78, 2.78, 2.8, 2.8, 2.8, 2.8, 3.18, 3.18, 3.18, 3.18, 3.21, 3.22]}, "widening_over_the_clean_boundary_A": 0.0, "grains'_slide_from_the_start_A": 0.0, "largest_change_in_a_distance_under_3.5_A_from_the_start_A": 0.01, "guest's_Bader_charge_e": 1.3}, "notes_on_the_results": {"doubts": ["The methods differ by more than twofold on what the guest adds, so its size is unsettled.", "In r²SCAN and PBEsol and LAK and PBEsol+SOC this cell or the clean one lacks the second, refined self-consistent run, so their difference is less sure.", "In the transmission's longer slab r²SCAN leaves a force of 0.11 eV/Å on a relaxed atom."]}}, {"guests_per_nm2": 2.71, "guests'_spacing_along_their_rows_and_between_those_A": [5.3, 7.0], "doubts": ["Some of these results are doubtful; see the notes after them."], "results": {"r²SCAN": {"specific_resistance_fOhm_m2": 1.14, "conductance_per_fOhm_m2": 0.4276, "perfect_crystal's_ballistic_conductance_per_fOhm_m2": 0.837, "percent_of_channels_reflected": 48.9, "program's_estimate_of_the_k_sum's_error_in_the_conductance_percent": 0.7}, "PBEsol": {"specific_resistance_fOhm_m2": 1.08, "conductance_per_fOhm_m2": 0.4622, "perfect_crystal's_ballistic_conductance_per_fOhm_m2": 0.921, "percent_of_channels_reflected": 49.8, "program's_estimate_of_the_k_sum's_error_in_the_conductance_percent": 0.7}, "LAK": {"specific_resistance_fOhm_m2": 1.35, "conductance_per_fOhm_m2": 0.3685, "perfect_crystal's_ballistic_conductance_per_fOhm_m2": 0.731, "percent_of_channels_reflected": 49.6, "program's_estimate_of_the_k_sum's_error_in_the_conductance_percent": 0.6}, "PBEsol+SOC": {"specific_resistance_fOhm_m2": 1.33, "conductance_per_fOhm_m2": 0.3827, "perfect_crystal's_ballistic_conductance_per_fOhm_m2": 0.782, "percent_of_channels_reflected": 51.1, "program's_estimate_of_the_k_sum's_error_in_the_conductance_percent": 0.8}}, "clean_boundary's_specific_resistance_fOhm_m2": {"r²SCAN": 0.995, "PBEsol": 0.964, "LAK": 1.11, "PBEsol+SOC": 1.19}, "added_resistance_fOhm_m2": {"r²SCAN": 0.149, "PBEsol": 0.114, "LAK": 0.24, "PBEsol+SOC": 0.15}, "added_as_percent_of_the_clean": {"r²SCAN": 15, "PBEsol": 12, "LAK": 22, "PBEsol+SOC": 12}, "agreement": "All 4 methods with a value have it raise the resistance, by 12% to 22%.", "in_r²SCAN": {"guest's_neighbours_within_1.25_times_its_shortest_bonds_A": {"W": [2.77, 2.77, 2.78, 2.78, 2.79, 2.79, 2.8, 2.8, 3.17, 3.17, 3.18, 3.18, 3.21, 3.21]}, "widening_over_the_clean_boundary_A": 0.0, "grains'_slide_from_the_start_A": 0.01, "largest_change_in_a_distance_under_3.5_A_from_the_start_A": 0.08, "guest's_Bader_charge_e": 1.29}, "notes_on_the_results": {"doubts": ["In r²SCAN and PBEsol and LAK and PBEsol+SOC this cell or the clean one lacks the second, refined self-consistent run, so their difference is less sure.", "In the transmission's longer slab r²SCAN leaves a force of 0.10 eV/Å on a relaxed atom."]}}, {"guests_per_nm2": 8.13, "guests'_spacing_along_their_rows_and_between_those_A": [2.7, 4.5], "doubts": ["Some of these results are doubtful; see the notes after them."], "results": {"r²SCAN": {"specific_resistance_fOhm_m2": 1.15, "conductance_per_fOhm_m2": 0.4259, "perfect_crystal's_ballistic_conductance_per_fOhm_m2": 0.837, "percent_of_channels_reflected": 49.1, "program's_estimate_of_the_k_sum's_error_in_the_conductance_percent": 0.6}, "PBEsol": {"specific_resistance_fOhm_m2": 1.08, "conductance_per_fOhm_m2": 0.4609, "perfect_crystal's_ballistic_conductance_per_fOhm_m2": 0.921, "percent_of_channels_reflected": 50.0, "program's_estimate_of_the_k_sum's_error_in_the_conductance_percent": 0.6}, "LAK": {"specific_resistance_fOhm_m2": 1.47, "conductance_per_fOhm_m2": 0.3523, "perfect_crystal's_ballistic_conductance_per_fOhm_m2": 0.733, "percent_of_channels_reflected": 51.9, "program's_estimate_of_the_k_sum's_error_in_the_conductance_percent": 0.6}, "PBEsol+SOC": {"specific_resistance_fOhm_m2": 1.33, "conductance_per_fOhm_m2": 0.3829, "perfect_crystal's_ballistic_conductance_per_fOhm_m2": 0.782, "percent_of_channels_reflected": 51.1, "program's_estimate_of_the_k_sum's_error_in_the_conductance_percent": 0.7}}, "clean_boundary's_specific_resistance_fOhm_m2": {"r²SCAN": 0.995, "PBEsol": 0.964, "LAK": 1.11, "PBEsol+SOC": 1.19}, "added_resistance_fOhm_m2": {"r²SCAN": 0.159, "PBEsol": 0.12, "LAK": 0.37, "PBEsol+SOC": 0.14}, "added_as_percent_of_the_clean": {"r²SCAN": 16, "PBEsol": 12, "LAK": 33, "PBEsol+SOC": 12}, "agreement": "All 4 methods with a value have it raise the resistance, by 12% to 33%.", "in_r²SCAN": {"guest's_neighbours_within_1.25_times_its_shortest_bonds_A": {"W": [2.71, 2.72, 2.72, 2.81, 2.94, 2.94, 2.95, 2.95, 3.1, 3.25, 3.25], "Ti": [2.74, 2.74]}, "widening_over_the_clean_boundary_A": -0.04, "grains'_slide_from_the_start_A": 0.49, "largest_change_in_a_distance_under_3.5_A_from_the_start_A": 0.4, "guest's_Bader_charge_e": 1.19}, "notes_on_the_results": {"doubts": ["From its start at the searched site the grains slid by 0.5 Å, and neighbours' distances changed by up to 0.4 Å. So the boundary has changed its form, and the added resistance includes that.", "The methods differ by more than twofold on what the guest adds, so its size is unsettled.", "In r²SCAN and PBEsol and LAK and PBEsol+SOC this cell or the clean one lacks the second, refined self-consistent run, so their difference is less sure.", "In the transmission's longer slab r²SCAN leaves a force of 0.10 eV/Å on a relaxed atom."]}}], "the_boundary": {"about": "In r²SCAN, for the clean boundary in the periodic bicrystal. A bond joins atoms within 3.83 Å. An atom is disturbed if its neighbours lie, as a root mean square, over a tenth of the shortest bond from their places in either grain.", "lattice_constants_A": [3.169, 3.169, 3.169], "energy_J_m2": 0.831, "excess_volume_A3_per_A2": 0.09, "repeat's_area_A2": 12.3, "the_boundary's_plane_is": "a mirror", "disturbed_atoms_per_nm2": 24.4, "net_bonds_missing_per_nm2": 8.1, "shortest_distances_A": {"bicrystal": {"W–W": 2.72}, "bulk": {"W–W": 2.74}}}, "structure_at_8.13_guests_per_nm2": {"guest's_place_among_the_atoms_between_counted_from_0": 7, "repeat_in_the_plane_A": [[4.4816, 0.0, 0.0], [0.0, 2.7444, 0.0]], "lower_crystal": {"fills_the_heights_below_A": 3.284, "vectors_A": [[0.0, 2.7444, 0.0], [-4.4816, 0.0, 0.0], [2.2408, -0.9148, 1.2937]], "atoms_A": [["W", 2.243, 1.39, 6.519]]}, "atoms_between_A": [["W", 2.243, 0.481, 3.926], ["W", 0.002, 2.3, 5.221], ["W", 2.243, 1.393, 6.512], ["W", 0.002, 0.475, 7.817], ["W", 2.243, 2.308, 9.089], ["W", 0.002, 1.348, 10.393], ["W", 2.243, 0.453, 11.667], ["Ti", 0.002, 2.401, 12.997], ["W", 2.243, 1.035, 14.325], ["W", 0.002, 1.859, 15.648], ["W", 2.243, 0.058, 16.938], ["W", 0.002, 0.984, 18.21], ["W", 2.243, 1.902, 19.514], ["W", 0.002, 0.061, 20.804], ["W", 2.243, 0.982, 22.102]], "upper_crystal": {"fills_the_heights_above_A": 22.745, "vectors_A": [[0.0, -2.7444, 0.0], [4.4816, 0.0, 0.0], [-2.2408, 0.9148, 1.2937]], "atoms_A": [["W", 2.243, 1.89, 19.51]]}}, "notes_on_the_results": {"doubts": ["In r²SCAN the guest hardly binds to this boundary, if at all, so it wouldn't gather there. Its site lies 0.0 Å from the plane."]}, "run_times": ["r²SCAN relaxation between two leads, in our DFT code, 2 runs (25 atoms): 31 to 217 s each on 16 vCPUs (AMD EPYC, Intel Xeon).", "r²SCAN relaxation of a bicrystal and its third vector, in our DFT code, 2 runs (120 atoms): 95 to 101 s each on 32 vCPUs (AMD EPYC, Intel Xeon).", "r²SCAN relaxation between two leads, in our DFT code, 2 runs (75 to 150 atoms): 95 to 198 s each on 32 vCPUs (AMD EPYC).", "r²SCAN transmission in our DFT code, 2 runs (117 to 234 atoms): 3,436 to 4,039 s each on 32 vCPUs (AMD EPYC, Intel Xeon).", "PBEsol transmission in our DFT code, 2 runs (117 to 234 atoms): 4,755 to 5,487 s each on 32 vCPUs (Intel Xeon).", "LAK transmission in our DFT code, 2 runs (117 to 234 atoms): 2,940 to 11,952 s each on 32 vCPUs (AMD EPYC).", "PBEsol+SOC transmission in our DFT code, 3 runs (39 to 234 atoms): 74 to 1,515 s each on one H100.", "r²SCAN transmission in our DFT code, 2 runs (39 atoms): 519 to 2,862 s each on 16 vCPUs (AMD EPYC, Intel Xeon).", "PBEsol transmission in our DFT code, 2 runs (39 atoms): 310 to 2,560 s each on 16 vCPUs (Intel Xeon, Intel Xeon 6975P-C).", "LAK transmission in our DFT code, 2 runs (39 atoms): 623 to 1,102 s each on 16 vCPUs (AMD EPYC, AMD EPYC 9755).", "r²SCAN relaxation of a bicrystal and its third vector, in our DFT code, 4 runs (20 to 60 atoms): 28 to 426 s each on 16 vCPUs (AMD EPYC, Intel Xeon).", "PBEsol+SOC transmission in our DFT code (39 atoms): 4,580 s on 32 vCPUs (Intel Xeon)."]}